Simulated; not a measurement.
{"material": "amorphous SiO₂/largely crystalline HfO₂ with an oxide layer of B, at 3.6×10¹⁴ cations/cm²", "family": "thinner and thicker dipole layers between amorphous silica and largely crystalline hafnia", "design": {"dopant": "B", "codopant": null, "share": 50, "cations": 4}, "added_cations_1e14_per_cm2": {"B": 3.63}, "method": "Learned potentials made this structure. NEP89 quenched the two films, and PET-MAD relaxed them, and then, with every mass set to 25 u, melted the middle of the stack at 5000 K, held it at 3200 K for 4.5 ps, cooled it to 1400 K in 9 ps and then to 100 K, and relaxed it. r²SCAN at 500 eV (PAW, Γ point, dipole correction) then relaxed it for up to 12 steps, towards 0.12 eV/Å. Atoms tagged 0 stayed where the potentials put them, and those tagged 2 moved as one body. The undoped stacks' and crystalline oxides' values were calculated beforehand in the DFT code, with the same PAW files. A threshold shift is the vacuum step of a blank, which is the same stack with a layer of HfO₂, less this stack's. The blank's layer has as many cations as this one. What HSE06 adds to the blank is taken from a blank with eight. No cell was tested for whether bonds still join the silica to the hafnia.", "check_against_measurements": "At this dose the method failed its check. With La, Al and Y, mean shifts from the blank were 0.165 V off, where predicting no shift gives 0.166, though the three came out in the measured order. From the stack with no layer, which wasn't the check's zero, they were 0.05 V off. The measured values were interpolated or scaled from other doses, and the other elements and quantities are unchecked at this one. No measured shift was compared for B.", "limits": "There is no silicon channel, gate metal or fixed charge, and the layer was put at the interface by hand. The potentials have no explicit long-range electrostatics. PET-MAD's energies favour large dipoles more than r²SCAN's do, so it probably exaggerates differences between layers. The slab's free faces can set its gap. The melt's height is fixed by an assumed volume for each oxide, which the added thickness mostly repeats.", "note": "This is one small glass. Its step scatters from glass to glass by 0.6 to 1.2 V, depending on the layer, so only the mean of many is a prediction. A state's shares are as the DFT code divides it among the atoms, and another division would give other shares.", "zero_of_the_shifts": "The blank only adds HfO₂ to HfO₂, which should shift nothing, yet its vacuum step lies 0.21 ± 0.05 V from that of the stack with no layer, for an unknown cause. So the zero of these shifts is unsure by about that much, and those from the blank were mostly more negative than the measured ones. This layer's mean shift is negative from the blank and positive from the stack with no layer, so the calculation doesn't show which way it moves a threshold.", "threshold_shift_of_all_cells_V": {"mean": -0.098, "standard_error": 0.08, "cells": 127, "mean_from_the_stack_with_no_layer": 0.111}, "r2SCAN": {"vacuum_step_hafnia_less_silica_eV": 0.141, "slab_gap_eV": 3.822, "highest_filled_state_shares": {"Si": 0.0, "O": 0.95, "Hf": 0.05, "B": 0.0}, "lowest_empty_state_shares": {"Si": 0.03, "O": 0.47, "Hf": 0.49, "B": 0.01}, "threshold_shift_V": -1.072, "largest_force_left_eV_per_angstrom": 0.093, "dopants": {"B": {"effective_coordination_number": 2.96, "oxygen_bond_angstrom": 1.373, "share_of_its_oxygens_on_Si": 0.18, "share_of_its_oxygens_on_Hf": 0.73}}, "Si_O_Si_bridges": 47, "oxygens_on_one_Si": 2, "O_O_bonds": 0}, "structure_from_the_learned_potentials": {"cell_angstrom": [10.5, 10.5, 27.0], "elements": "Si O Si O O Si Si O Si O O O O Si O Si O O O O Si O Si O O Si Si Si O O O O Si O O Si O O O Si O O O Si O Si O O O O O O O Si Si O O O O O O O Si Si Si O Si O O Si O O O Hf O O O Hf Hf O Hf O O O O O O O O O O Hf O O O Hf O O O Hf O O O O O Hf O O O Hf O Hf O Hf Hf O Hf O O O O O Hf Hf O Hf Hf O O O Hf O Hf Hf O O Hf O O O Hf O Hf Hf B O O B O O O B B O", "tags": "0000110001101111111110100001111010101101010011010100110011100000000011001221112122121221222111111121221122212212212212111222111122122112212221111111111111", "positions_angstrom": [[4.75, 7.036, 8.348], [2.42, 5.132, 5.602], [0.911, 1.338, 5.867], [9.968, 1.146, 5.098], [8.152, 0.585, 11.689], [7.27, 5.576, 9.028], [4.015, 5.354, 5.98], [6.361, 6.863, 8.558], [9.177, 10.267, 5.531], [10.294, 8.16, 9.611], [5.473, 0.856, 11.55], [8.077, 5.046, 7.7], [1.789, 3.626, 12.155], [4.14, 0.614, 10.649], [4.544, 3.42, 11.674], [0.228, 8.303, 11.186], [2.94, 4.318, 9.952], [9.854, 7.247, 11.999], [4.532, 0.676, 9.081], [2.199, 8.788, 8.989], [1.611, 4.647, 9.099], [4.184, 5.686, 7.588], [2.99, 8.376, 10.34], [8.884, 2.545, 7.813], [4.571, 6.675, 5.192], [6.017, 2.934, 5.955], [1.333, 4.062, 6.196], [6.919, 1.45, 11.115], [1.659, 6.021, 16.382], [7.815, 6.026, 12.917], [3.672, 9.623, 11.138], [9.097, 10.41, 7.171], [0.294, 3.545, 11.519], [2.568, 8.235, 5.211], [2.93, 1.665, 10.864], [8.727, 3.839, 6.839], [10.473, 9.824, 11.684], [6.99, 1.325, 9.489], [7.56, 3.459, 5.75], [8.948, 5.931, 11.775], [10.188, 4.301, 6.202], [7.039, 3.007, 11.599], [1.618, 2.688, 5.361], [0.97, 7.788, 8.564], [1.35, 6.224, 8.809], [9.701, 0.657, 11.185], [4.386, 8.223, 7.288], [10.298, 2.033, 11.762], [6.209, 0.022, 7.206], [9.785, 0.718, 9.582], [0.701, 8.116, 7.029], [10.209, 9.089, 5.01], [0.385, 3.956, 9.932], [3.037, 3.269, 11.19], [6.171, 10.5, 5.576], [0.667, 1.459, 7.466], [8.305, 5.905, 10.265], [5.732, 5.531, 12.021], [4.108, 7.316, 9.827], [5.818, 1.536, 5.115], [7.659, 10.104, 5.001], [1.819, 3.884, 7.717], [4.148, 8.184, 5.665], [5.887, 1.155, 8.316], [1.2, 8.951, 5.725], [4.926, 4.071, 5.562], [9.696, 1.158, 8.057], [5.078, 9.391, 5.075], [9.796, 4.616, 12.167], [5.909, 4.138, 11.227], [1.77, 10.483, 5.736], [5.759, 2.565, 7.525], [4.25, 7.806, 18.185], [4.369, 2.493, 21.575], [0.369, 9.497, 19.987], [6.723, 2.541, 16.369], [4.361, 0.688, 17.928], [5.444, 9.468, 17.893], [7.035, 7.743, 20.472], [7.814, 8.2, 14.547], [4.371, 5.992, 21.574], [3.226, 0.744, 21.997], [5.937, 9.661, 14.01], [5.668, 7.742, 21.944], [9.188, 2.532, 16.435], [0.371, 5.995, 19.986], [5.619, 9.496, 19.988], [9.268, 5.943, 16.467], [0.416, 4.243, 21.941], [8.145, 2.493, 20.183], [8.147, 5.994, 20.181], [0.281, 2.475, 17.81], [2.88, 0.346, 14.449], [1.47, 2.56, 16.145], [6.791, 5.888, 16.344], [5.414, 6.048, 17.836], [3.964, 2.457, 16.24], [9.839, 0.246, 17.186], [8.475, 4.243, 21.994], [0.288, 5.911, 17.865], [5.616, 2.494, 19.988], [3.227, 7.744, 21.996], [6.998, 9.59, 16.538], [3.318, 5.0, 14.549], [0.366, 2.492, 19.984], [9.62, 2.492, 21.571], [3.224, 4.244, 21.999], [1.537, 7.5, 18.416], [5.666, 4.242, 21.944], [9.623, 9.492, 21.575], [6.894, 0.862, 18.37], [9.62, 5.992, 21.572], [0.419, 0.744, 21.944], [8.106, 4.254, 16.866], [1.784, 4.244, 20.471], [2.897, 9.494, 20.184], [3.983, 9.334, 14.165], [5.619, 5.993, 19.987], [6.848, 7.692, 18.247], [9.53, 4.215, 18.261], [1.526, 4.199, 18.194], [8.477, 0.745, 21.999], [4.371, 9.494, 21.573], [7.034, 0.743, 20.473], [5.942, 7.494, 13.243], [7.924, 0.889, 16.713], [8.005, 7.617, 16.434], [4.227, 4.367, 17.804], [2.894, 2.494, 20.186], [2.898, 5.992, 20.184], [2.661, 7.801, 16.842], [5.667, 0.745, 21.946], [1.783, 0.743, 20.469], [2.753, 0.816, 16.497], [4.025, 9.382, 16.198], [8.146, 9.494, 20.191], [1.786, 7.743, 20.47], [1.702, 1.08, 18.272], [8.477, 7.741, 21.998], [0.418, 7.745, 21.943], [7.033, 4.243, 20.47], [6.728, 4.259, 18.354], [2.764, 4.138, 16.332], [5.301, 2.555, 17.818], [0.005, 9.524, 17.024], [9.777, 8.362, 17.108], [4.222, 6.484, 16.12], [6.653, 8.5, 13.939], [1.814, 7.88, 11.36], [3.102, 7.496, 14.389], [6.206, 4.5, 9.668], [3.582, 6.268, 14.881], [6.507, 6.349, 12.755], [1.34, 9.494, 16.601]]}, "structure_after_r2SCAN": {"cell_angstrom": [10.5, 10.5, 27.0], "elements": "Si O Si O O Si Si O Si O O O O Si O Si O O O O Si O Si O O Si Si Si O O O O Si O O Si O O O Si O O O Si O Si O O O O O O O Si Si O O O O O O O Si Si Si O Si O O Si O O O Hf O O O Hf Hf O Hf O O O O O O O O O O Hf O O O Hf O O O Hf O O O O O Hf O O O Hf O Hf O Hf Hf O Hf O O O O O Hf Hf O Hf Hf O O O Hf O Hf Hf O O Hf O O O Hf O Hf Hf B O O B O O O B B O", "tags": "0000110001101111111110100001111010101101010011010100110011100000000011001221112122121221222111111121221122212212212212111222111122122112212221111111111111", "positions_angstrom": [[4.75, 7.036, 8.348], [2.42, 5.132, 5.602], [0.911, 1.338, 5.867], [9.968, 1.146, 5.098], [8.126, 0.643, 11.685], [7.269, 5.576, 9.033], [4.015, 5.354, 5.98], [6.361, 6.863, 8.558], [9.177, 10.267, 5.531], [10.296, 8.184, 9.599], [5.385, 0.963, 11.502], [8.077, 5.046, 7.7], [1.774, 3.682, 12.175], [4.076, 0.724, 10.56], [4.527, 3.561, 11.733], [0.232, 8.297, 11.178], [2.932, 4.43, 9.975], [9.949, 7.157, 11.956], [4.495, 0.695, 9.01], [2.203, 8.796, 8.962], [1.602, 4.656, 9.098], [4.184, 5.686, 7.588], [2.993, 8.424, 10.328], [8.884, 2.545, 7.813], [4.571, 6.675, 5.192], [6.017, 2.934, 5.955], [1.333, 4.062, 6.196], [6.885, 1.503, 11.126], [2.012, 6.773, 15.959], [7.883, 6.057, 12.949], [3.615, 9.742, 11.087], [9.097, 10.41, 7.171], [0.298, 3.518, 11.524], [2.568, 8.235, 5.211], [2.918, 1.814, 10.758], [8.727, 3.839, 6.839], [10.414, 9.802, 11.69], [6.961, 1.331, 9.503], [7.56, 3.459, 5.75], [8.974, 5.898, 11.776], [10.188, 4.301, 6.202], [7.006, 3.051, 11.612], [1.618, 2.688, 5.361], [0.97, 7.788, 8.564], [1.316, 6.22, 8.783], [9.676, 0.65, 11.185], [4.386, 8.223, 7.288], [10.347, 1.992, 11.76], [6.209, 0.022, 7.206], [9.759, 0.714, 9.581], [0.701, 8.116, 7.029], [10.209, 9.089, 5.01], [0.397, 3.935, 9.935], [3.039, 3.387, 11.219], [6.171, 10.5, 5.576], [0.667, 1.459, 7.466], [8.306, 5.902, 10.27], [5.832, 5.652, 11.97], [4.13, 7.38, 9.824], [5.818, 1.536, 5.115], [7.659, 10.104, 5.001], [1.819, 3.884, 7.717], [4.148, 8.184, 5.665], [5.887, 1.155, 8.316], [1.2, 8.951, 5.725], [4.926, 4.071, 5.562], [9.696, 1.158, 8.057], [5.078, 9.391, 5.075], [9.738, 4.534, 12.154], [5.908, 4.222, 11.251], [1.77, 10.483, 5.736], [5.759, 2.565, 7.525], [4.617, 8.565, 17.735], [4.752, 3.254, 21.131], [0.751, 10.257, 19.543], [7.095, 3.281, 15.924], [4.769, 1.445, 17.473], [5.833, 10.217, 17.43], [7.417, 8.504, 20.028], [8.109, 8.642, 14.049], [4.754, 6.752, 21.13], [3.608, 1.504, 21.553], [6.203, 9.996, 13.533], [6.05, 8.502, 21.501], [9.56, 3.304, 15.96], [0.753, 6.756, 19.542], [6.002, 10.256, 19.544], [9.629, 6.728, 16.105], [0.798, 5.004, 21.498], [8.527, 3.254, 19.739], [8.53, 6.754, 19.738], [0.646, 3.194, 17.358], [3.263, 1.136, 13.995], [1.85, 3.319, 15.711], [7.141, 6.639, 15.928], [5.772, 6.805, 17.401], [4.358, 3.235, 15.802], [10.255, 1.094, 16.789], [8.858, 5.004, 21.55], [0.673, 6.626, 17.45], [5.999, 3.255, 19.544], [3.61, 8.505, 21.552], [7.37, 10.362, 16.009], [3.594, 5.747, 14.09], [0.748, 3.253, 19.54], [10.003, 3.253, 21.127], [3.607, 5.004, 21.555], [1.858, 8.283, 17.964], [6.049, 5.003, 21.5], [10.006, 10.253, 21.131], [7.3, 1.602, 17.917], [10.002, 6.753, 21.128], [0.801, 1.505, 21.5], [8.482, 5.008, 16.425], [2.166, 5.004, 20.027], [3.28, 10.255, 19.74], [4.247, 10.037, 13.723], [6.002, 6.753, 19.543], [7.218, 8.479, 17.788], [9.907, 4.934, 17.815], [1.914, 4.946, 17.763], [8.86, 1.506, 21.555], [4.754, 10.254, 21.129], [7.416, 1.504, 20.029], [6.195, 7.77, 12.878], [8.306, 1.652, 16.257], [8.376, 8.375, 15.993], [4.606, 5.123, 17.387], [3.277, 3.255, 19.742], [3.28, 6.753, 19.741], [3.002, 8.57, 16.419], [6.05, 1.506, 21.502], [2.166, 1.503, 20.026], [3.156, 1.581, 16.064], [4.376, 10.136, 15.753], [8.528, 10.254, 19.747], [2.168, 8.504, 20.026], [2.112, 1.84, 17.826], [8.859, 8.501, 21.554], [0.8, 8.505, 21.499], [7.416, 5.004, 20.026], [7.109, 4.999, 17.913], [3.14, 4.89, 15.922], [5.693, 3.317, 17.384], [0.388, 10.361, 16.552], [10.113, 9.239, 16.541], [4.54, 7.202, 15.673], [6.901, 8.833, 13.496], [1.822, 7.918, 11.325], [3.35, 8.239, 13.994], [6.195, 4.512, 9.668], [3.854, 7.005, 14.458], [6.63, 6.509, 12.647], [1.722, 10.299, 16.14]]}, "run_times": ["melt and quench of 2 cells with the learned potential PET-MAD, 64 runs (154 atoms): 2,157 to 5,452 s each on 4 vCPUs (AMD EPYC, Intel Xeon).", "r²SCAN relaxation, 128 runs (154 atoms): 102 to 802 s each on 16 vCPUs (AMD EPYC, Intel Xeon).", "HSE06 single point, 4 runs (154 atoms): 323 to 417 s each on 16 vCPUs (AMD EPYC)."]}